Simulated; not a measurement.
{"formula": "Sr2ThH8", "space_group": "Immm", "property": "refractive index and optical absorption", "method": {"name": "r²SCAN by independent particles, moved to HSE06's gap, without excitons, local fields, phonons or spin–orbit coupling", "program": "dft", "known_error": "In our tests on 54 crystals with direct gaps over 1.2 eV, it missed the refractive index measured below the gap by 3% on average, while Abbe numbers were about a quarter too high, and absorption near the edge was often only half the measured."}, "notes": ["The onsets share the error of HSE06's gap. In our tests on 150 semiconductors to which it gave 1 to 4 eV, HSE06 missed the measured gap by 0.3 eV on average, and was up to about 1 eV too narrow in ionic ones.", "Coordinates of k are in the reciprocal axes of the conventional cell.", "The remaining notes are on the crystal's structure and ground state.", "The gap in r²SCAN is typically 20 to 30% too narrow, by our tests."], "caution": "Some of these results are doubtful; see the notes after them.", "values": {"refractive_index_at_long_wavelengths": 2.24, "electronic_permittivity": 5.01, "refractive_index_at_589_nm": 2.37, "refractive_index_at_589_nm_by_polarisation": {"along a": 2.47, "along b": 2.34, "along c": 2.3}, "birefringence_at_long_wavelengths": 0.114, "birefringence_at_589_nm": 0.171, "abbe_number": null, "onset_of_direct_absorption_at_1_per_μm_eV": 3.28, "onset_above_band_gap_eV": 0.86, "onset_of_direct_absorption_at_10_per_μm_eV": 3.31, "direct_absorption_at_589_nm_per_μm": 0, "efficiency_of_an_ideal_solar_cell_0.5_μm_thick_by_direct_absorption_percent": 1.7}, "structure": {"cell": {"a": 3.786, "b": 5.958, "c": 11.697}, "sites": [["Sr", "4i", 0, 0, 0.3221], ["Th", "2a", 0, 0, 0], ["H", "4h", 0, 0.2428, 0.5], ["H", "4j", 0.5, 0, 0.1379], ["H", "8l", 0, 0.2555, 0.148]], "relaxed_in": "r²SCAN", "starting_structure": "a guess, made by putting other elements into another crystal's structure, and relaxing or resizing it with learned potentials"}, "ground_state": {"method": "r²SCAN", "program": "dft", "energy_above_hull_meV_per_atom": 0, "magnetic_order": "none"}, "notes_on_the_results": {"notes": ["Every transition is moved up by 0.41 eV, which makes the least direct gap 3.28 eV, as in HSE06. The band gap in HSE06 is 2.42 eV, and without phonons nothing is absorbed between the two.", "The transition across r²SCAN's least direct gap, at the zone-boundary point k = (0.5, 0, 0.5), is allowed: its Kane energy 2|p|²/m is 1.78 eV, as a mean over polarisations (5.1 along a, 0.00 along b and 0.19 along c).", "Some polarisation reaches 1 per μm at 3.28 eV, and at 3.39 eV all of them do, a spread of 0.11 eV. By axis, it is first reached at 3.28 eV along a, 3.39 eV along b and 3.31 eV along c.", "Up to 10 eV, the mean ε₂, smoothed by 0.1 eV, has peaks of 6.1 at 4.9 eV, 6.6 at 5.7 eV and 6.0 at 6.9 eV.", "The mean index rises by 0.1218 from 656 to 486 nm, for an Abbe number of 11.3, which doesn't count, since with phonons the crystal would absorb some of that light across its indirect gap.", "Sunlight (AM1.5G) offers 7.2 mA/cm² above the band gap of 2.42 eV, of which a film 500 nm thick on a mirror, with no reflection at its front, absorbs 0.9 by direct transitions. With only the radiative loss of a perfect absorber with that gap, a film's efficiency would be 1.7%. With so indirect a gap a real film also absorbs with a phonon's help, as silicon does, and could be far more efficient."]}, "run_times": {"this_property": ["HSE06 single point with band energies (11 atoms, 72 k-points, bands at 3 k-points): 6 s on 16 vCPUs (AMD EPYC).", "r²SCAN single point with independent-particle optics (11 atoms, 128 k-points, 73 bands, k·p interpolation between the k-points): 22 s on 4 vCPUs (AMD EPYC).", "r²SCAN single point with independent-particle optics (11 atoms, 128 k-points, 1 k-point for the optics, 40 empty bands): 5 s on 4 vCPUs (AMD EPYC).", "Together these used 3.4 vCPU-minutes."]}}